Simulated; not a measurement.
{"formula": "PuI2Cl", "space_group": "Immm", "property": "one free layer's structure and bands, and the energy to peel it off the crystal", "method": {"name": "r²SCAN+rVV10, with HSE06 for the gap that is marked so", "program": "dft", "known_error": "Layers with moments or a Hubbard U are all but untested against measurement, and in our tests of r²SCAN+rVV10 on others its exfoliation energies lay within the wide scatter of measurements for three crystals and 35% under the one measurement for a fourth, the gaps of 11 monolayers were on average a fifth narrower than tunnelling spectra give on a substrate (which itself narrows them), and the ionisation energies of three dichalcogenides were within 0.15 eV of the usual values on a substrate, so that with the narrow gaps their affinities came out 0.4 to 0.6 eV too large, while wide-gap BN's ionisation energy was 1.5 eV too small. Those tests were all without HSE06."}, "notes": ["The f electrons may fill other orbitals in each run in HSE06 or with spin–orbit coupling, which isn't checked, so those gaps are less sure.", "The layer's other figures leave out spin–orbit coupling.", "The free layer keeps the order of spins that it has within the crystal, and no other was tried.", "The shortest contact between the crystal's layers is I–I.", "The layer was relaxed with about 14 Å of vacuum between its images, keeping its symmetry, and wasn't tested for distortions or unstable vibrations. Its cell is converged to about 0.3% by its stress, with any steps made between relaxations in fixed cells.", "The space group and the ground state are the bulk crystal's, as are the sizes of the errors in the later notes, though their warnings about the method hold for the layer too.", "The remaining notes are on the crystal's structure and ground state.", "A partly filled 5f shell has several states in r²SCAN, and a calculation can end in one that is up to 0.1 eV per atom above the lowest, with another gap and another ranking of the magnetic orders.", "r²SCAN puts the filled 5f levels of plutonium too high and the empty ones too low, so the real gap may be much wider than r²SCAN's, as it was by 1.5 to 2 eV in our tests of three dioxides.", "With spin–orbit coupling a gap in r²SCAN+rVV10 is usually too narrow, so it needn't be nearer the real one than the gap without.", "r²SCAN+rVV10 can choose the wrong magnetic order, or give one to a crystal that really has none."], "caution": "Some of these results are doubtful; see the notes after them.", "structure": {"free_layer": {"layer_group_in_its_standard_setting": "pmmm", "cell": {"a": 4.424, "b": 5.44, "gamma": 90.0}, "columns": ["element", "x", "y", "height_Å", "moment_within_its_sphere_μB"], "atoms": [["Pu", 0.0, 0.0, 0.0, 4.75], ["I", 0.5, 0.0, -2.167, -0.05], ["I", 0.5, 0.0, 2.167, -0.05], ["Cl", 0.0, 0.5, 0.0, -0.02]], "relaxed_in": "r²SCAN+rVV10"}, "bulk_crystal": {"cell": {"a": 4.47, "b": 5.451, "c": 13.178}, "sites": [["Pu", "2a", 0, 0, 0], ["I", "4j", 0.5, 0, 0.1624], ["Cl", "2d", 0.5, 0, 0.5]], "relaxed_in": "r²SCAN+rVV10", "starting_structure": "a calculated one from the Alexandria database"}}, "values": {"exfoliation_energy_meV_per_Å2": 11.3, "exfoliation_energy_meV_per_atom": 69, "layer_band_gap_eV": 0.86, "layer_gap_is_direct": null, "layer_least_direct_gap_within_one_spin_eV": 0.9, "layer_least_direct_gap_at": "S", "layer_band_gap_hse06_eV": 2.77, "layer_band_gap_with_spin_orbit_eV": 0.69, "layer_ionisation_energy_eV": 5.98, "layer_electron_affinity_eV": 5.12, "layer_magnetic_order": "ferromagnetic", "layer_net_moment_μB_per_formula_unit": 5.0, "layer_thickness_between_outermost_nuclei_Å": 4.33, "layer_strain_when_freed_percent": {"least": -1.0, "greatest": -0.2}, "layer_spacing_in_the_crystal_Å": 6.59, "shortest_contact_between_layers_Å": 4.21}, "ground_state": {"method": "r²SCAN+rVV10", "program": "dft", "energy_above_hull_meV_per_atom": 56, "magnetic_order": "ferromagnetic", "kind_of_order_is_decided_in_this_method": false}, "notes_on_the_results": {"notes": ["The layer's gap comes out indirect, with its valence top at Γ and its conduction bottom at S, but by under 0.1 eV, too little for the method to settle.", "In HSE06, by the DFT code, at the same positions and without spin–orbit coupling, the layer's gap is 2.77 eV. The crystal's gap in HSE06 is 2.52 eV.", "In the DFT code's r²SCAN+rVV10, the layer's gap is 0.69 eV with spin–orbit coupling and 0.86 eV without. The gaps alone don't show whether it has inverted the bands. The run with the coupling was started with the spins along the layer's normal.", "The layer keeps about the crystal's gap, which suggests that its f electrons fill the same orbitals. If they don't, the exfoliation energy may be far off.", "The remaining notes are on the crystal's structure and ground state.", "The crystal's relaxation moved far from the starting structure.", "The crystal's relaxation began in space group C2/m with 4 atoms in the primitive cell, and ended within 0.03 Å of the higher symmetry of space group Immm.", "The ground state's moments on plutonium are the spins alone, without the orbital moments that spin–orbit coupling brings. The real moments on plutonium, and their order, may be quite different, or they may vanish.", "The magnetic order is undecided, since the lowest states are too close to rank with confidence."]}, "run_times": {"this_property": ["r²SCAN+rVV10 single point, 4 runs (4 atoms, spin-polarised): from 1.8 min (42 k-points, cell with vacuum) to 2.3 min (252 k-points) on 4 vCPUs (Intel Xeon), summing to 8.1 min.", "r²SCAN+rVV10 single point (4 atoms, 252 k-points, spin-polarised): 45 s on 16 vCPUs (Intel Xeon).", "r²SCAN+rVV10 relaxation in a fixed cell, 4 runs (4 atoms, 42 k-points, spin-polarised, cell with vacuum): from 24 s (2 steps) to 62 s (4 steps) on 16 vCPUs (Intel Xeon), summing to 3.0 min.", "r²SCAN+rVV10 single point with band energies, 2 runs (4 atoms, 42 k-points, bands at 83 k-points, spin-polarised, cell with vacuum): 21 to 42 s each on 16 vCPUs.", "r²SCAN+rVV10 single point with band energies, 3 runs (4 atoms, spin-polarised, cell with vacuum): from 86 s (42 k-points, bands at 16 k-points) to 1.7 min (24 k-points, bands at 19 k-points) on 4 vCPUs (Intel Xeon), summing to 4.8 min.", "HSE06 single point with band energies, 4 runs (4 atoms, spin-polarised): from 2.0 min (48 k-points, bands at 1 k-point) to 6.5 min (18 k-points, bands at 4 k-points) on 16 vCPUs (Intel Xeon), summing to 15 min.", "PBEsol+U single point, 4 runs (4 atoms, spin-polarised): from 8 s (16 k-points) to 14 s (8 k-points, cell with vacuum) on 4 vCPUs (Intel Xeon), summing to 42 s.", "PBEsol+U search for the lowest filling of the orbitals, 2 runs (4 atoms, spin-polarised, light settings): 67 s (8 k-points, cell with vacuum) and 78 s (16 k-points) on 4 vCPUs (Intel Xeon).", "r²SCAN+rVV10+SOC single point with band energies, 2 runs (4 atoms, 24 k-points, cell with vacuum): 2.0 min (with a search for the band edges over many further k-points) and 2.2 min (bands at 19 k-points) on 16 vCPUs (Intel Xeon).", "Together these used 7.5 vCPU-hours."]}}